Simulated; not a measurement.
{"formula": "La2CuO4", "space_group": "I4/mmm", "property": "altermagnetism and spin splitting", "method": {"name": "r²SCAN", "program": "dft", "known_error": "Its classing of a given order agreed with a second analysis for all 137 antiferromagnets in our tests, so it is as sure as the calculated order and structure."}, "notes": ["These values belong to the calculated collinear order, which may well not be the real one, and another order would have others.", "In the calculated order, spins are opposed in all of the Cu–Cu pairs at 3.99 Å and in none at 5.64 Å. The real crystal's pattern can be another.", "The remaining notes are on the crystal's structure and ground state.", "r²SCAN can choose the wrong magnetic order, or give one to a crystal that really has none."], "caution": "The crystal's structure or ground state is in some doubt; see the notes after the results.", "values": {"is_altermagnet": false, "largest_spin_moment_within_a_sphere_μB": 0.48}, "measured": ["Measured on La2CuO4 (Cmce): ordered moment 0.5 μB (for Cu, neutron diffraction).", "Measured on La2CuO4 (Cmce): ordered moment 0.5 μB (for Cu, approximate).", "Measured on La2CuO4 (Cmce): ordered moment 0.6 μB (for Cu, neutron diffraction)."], "structure": {"cell": {"a": 3.991, "c": 12.625}, "sites": [["La", "4e", 0, 0, 0.3515], ["Cu", "2a", 0, 0, 0], ["O", "4c", 0, 0.5, 0], ["O", "4d", 0, 0.5, 0.25]], "relaxed_in": "r²SCAN", "starting_structure": "a calculated one from the Materials Project"}, "ground_state": {"method": "r²SCAN", "program": "dft", "energy_above_hull_meV_per_atom": 0, "magnetic_order": "antiferromagnetic"}, "notes_on_the_results": {"notes": ["It isn't an altermagnet, since a translation takes one spin's atoms to the other's, which makes the two spins' bands the same at every k-point. None of the orders that were searched is one.", "The remaining notes are on the crystal's structure and ground state.", "Without a U, the gap in r²SCAN of a compound with moments on an open d shell can be several times too narrow."]}}